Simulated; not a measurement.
{"formula": "CaLa3Pt3", "space_group": "R-3", "property": "Bader charges", "method": {"name": "r²SCAN, with Bader's analysis of the density", "program": "our DFT code", "known_error": "In our tests on over 100 crystals, our DFT code's and VASP's mean charges of an element differed by 0.01 e in the median, and by about 0.3 e at most, in perchlorates, where our DFT code's match a calculation with all the electrons."}, "notes": ["A Bader charge is not an oxidation state: in a salt it's usually smaller, and in an alloy it also counts how the atoms share the space.", "Our own script averages the atoms' charges, and gives any maximum of the density on a bond between two like atoms of a non-metal or metalloid to those atoms.", "Electrons between the atoms, as in an electride, count as an atom's unless the density has a maximum there.", "The values leave out spin–orbit coupling."], "values": {"mean_charges_e": {"Ca": 1.34, "La": 1.41, "Pt": -1.86}, "mean_basin_volumes_Å3": {"Ca": 14.4, "La": 25.6, "Pt": 36.3}}, "structure": {"cell": {"a": 8.94, "c": 17.35}, "sites": [["Ca", "6c", 0, 0, 0.1741], ["La", "18f", 0.0172, 0.2882, 0.5979], ["Pt", "18f", 0.0085, 0.3779, 0.432]], "relaxed_in": "r²SCAN", "starting_structure": "a calculated one from the Alexandria database"}, "ground_state": {"method": "r²SCAN", "program": "our DFT code", "energy_above_hull_meV_per_atom": 41, "magnetic_order": "none"}, "run_times": {"this_property": ["Our DFT code, r²SCAN single point with Bader charges (14 atoms, 324 k-points): 33 s on 16 vCPUs (Intel Xeon)."]}}